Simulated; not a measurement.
{"formula": "Ag3Zn2F8", "space_group": "C2/m", "property": "magnetic ground state among collinear orders", "method": {"name": "r²SCAN", "program": "dft", "known_error": "On insulators without a U in our tests, it told rightly whether a magnet has a net moment or is an antiferromagnet in 124 of 135, missed measured ordered moments by 0.4 μB on average, and gave an order to 9 of 22 that really have none. Its competing phases and elements may have used one too. Put on one zero, their energies agreed within 0.13 meV per atom in nine of ten, but about one magnetic run in fifty ended in another state."}, "notes": ["The moments are spins alone, and a site's is that within a sphere whose radius is about 0.4 of its atom's shortest bond.", "A label such as Ag2 counts that element's sites, in the structure's order."], "caution": "Some of these results are doubtful; see the notes after them.", "structure": {"cell": {"a": 12.191, "b": 6.434, "c": 5.227, "beta": 113.53}, "sites": [["Ag", "2a", 0, 0, 0], ["Ag", "4h", 0, 0.2364, 0.5], ["Zn", "4i", 0.2628, 0, 0.9924], ["F", "4i", 0.1441, 0, 0.5921], ["F", "4i", 0.3774, 0, 0.3963], ["F", "8j", 0.1538, 0.2348, 0.0482]], "relaxed_in": "r²SCAN", "starting_structure": "a calculated one from the Alexandria database"}, "values": {"magnetic_order": "ferromagnetic", "kind_of_order_is_decided_in_this_method": false, "net_moment_μB_per_formula_unit": 1.0, "magnetisation_T": 0.062, "site_moments_μB": {"Ag2": 0.3, "F1": 0.08, "F2": 0.11}, "list_of_orders": [{"order": "spins opposed in none of the Ag2–Ag2 pairs at 3.04 Å, none at 3.39 Å, all at 5.23 Å and none at 6.10 Å", "energy_meV_per_magnetic_atom": -0.1}, {"order": "parallel spins", "energy_meV_per_magnetic_atom": 0}, {"order": "spins opposed in none of the Ag2–Ag2 pairs at 3.04 Å, none at 3.39 Å, none at 5.23 Å and all at 6.10 Å", "energy_meV_per_magnetic_atom": 0.0}, {"order": "spins opposed in none of the Ag2–Ag2 pairs at 3.04 Å, none at 3.39 Å, all at 5.23 Å and all at 6.10 Å", "energy_meV_per_magnetic_atom": 0.0}, {"order": "spins opposed in all of the Ag2–Ag2 pairs at 3.04 Å, none at 3.39 Å, none at 5.23 Å and half at 6.10 Å", "energy_meV_per_magnetic_atom": 2.8}]}, "ground_state": {"method": "r²SCAN", "program": "dft", "energy_above_hull_meV_per_atom": 93}, "notes_on_the_results": {"notes": ["By their coarse meshes of k-points, the list's energies can be several meV off.", "The magnetic order is undecided, since the lowest states are too close to rank with confidence. One of them has opposed spins and no net moment, and the values are for another.", "No state is clearly lower than this one, of those found from 18 collinear starts. The list's distances and energies, per magnetic atom, are from rougher runs with fewer k-points, on the structure relaxed from parallel spins. With the full k-points, and relaxed only where that promised a gain, the best other state lies 0.1 meV per magnetic atom lower. That is so slight that parallel spins are shown by convention. The list leaves out further states, from +2.8 up. The atoms that count as magnetic here are 2/3 of the Ag.", "Without a U, the gap in r²SCAN of a compound with moments on an open d shell can be several times too narrow."]}}